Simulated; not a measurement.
{"formula": "CaSe", "space_group": "Fm-3m", "property": "point defect", "of": {"defect": "Ca vacancy"}, "method": {"name": "r²SCAN+rVV10 supercell at one k-point, searched from several starting structures in PBEsol, corrected for its size, and set against HSE06's band edges", "program": "VASP 6.6.1, with our DFT code for the band edges and the permittivity, and pydefect 0.10.1 for the correction", "known_error": "This sort of defect wasn't checked systematically, but donors' levels deeper than 0.1 eV were 0.4 eV from measured ones on average, and anion vacancies' 0.6 eV, and localised holes were up to 0.8 eV too deep; formation energies were 0.5 eV off for Schottky and Frenkel pairs, nearly all in halides, and a like calculation of neutral oxygen vacancies was 0.8 eV off."}, "notes": ["Charges from +4 to −2 were calculated, in a supercell of 54 atoms whose images lie 12.5 Å apart. There, at one mean-value k-point, away from Γ, VASP relaxed 30 defect structures with PBEsol, and then, with r²SCAN+rVV10, the best at each charge that the defect held. A relaxation stops, often at its first step in the second functional, once it is predicted to gain under 4 meV more in the first or 8 meV in the second, and that gain is counted. One that runs out of steps may have up to 50 meV left. The size correction (after Kumagai and Oba) uses a static permittivity of 10.8.", "At a charge of 0 or above, the vacancy's holes can bond the anions around it in many ways. So further starting structures brought those anions together, or moved one towards the empty site. The most promising new structures, if any, were also relaxed in r²SCAN+rVV10, and count where it finds them clearly lower. A still lower one isn't ruled out.", "The remaining notes are on the crystal's structure and ground state.", "The gap in r²SCAN+rVV10 is typically 20 to 30% too narrow, by our tests."], "caution": "Some of these results are doubtful; see the notes after them.", "values": {"host_band_gap_eV": 2.97, "stable_charges": null, "transition_levels": [{"charges": "0/-1", "above_valence_band_eV": null, "below_conduction_band_eV": null}, {"charges": "-1/-2", "above_valence_band_eV": 0.84, "below_conduction_band_eV": 2.13, "kind": "hole localised at the defect"}], "formation_energy_with_fermi_level_at_valence_band_top_eV": {"0": null, "-1": 3.03, "-2": 3.87}, "formation_energy_with_fermi_level_in_mid_gap_eV": 0.9, "growth_for_these_energies": {"favours_the_defect": "most", "chemical_potentials_from_elements_at_0_K_eV": {"Ca": -4.67}, "in_equilibrium_with": ["elemental Se"]}, "opposite_growth": {"chemical_potentials_from_elements_at_0_K_eV": {"Ca": 0.0}, "in_equilibrium_with": ["elemental Ca"], "adds_to_formation_energy_eV": 4.67}, "unpaired_electrons": {"-1": 1, "-2": 0}, "capture_of_a_carrier": {"charge_before": -1, "captures": "electron", "zero_phonon_line_eV": 2.13, "relaxation_energy_eV": 0.45, "mean_phonon_energy_meV": 26, "huang_rhys_factor": 16.9, "classical_barrier_to_nonradiative_capture_eV": 1.59, "emission_peak_if_radiative_eV": 1.68, "emission_width_at_300_K_eV": 0.37}}, "structure": {"cell": {"a": 5.908}, "sites": [["Ca", "4a", 0, 0, 0], ["Se", "4b", 0.5, 0.5, 0.5]], "relaxed_in": "r²SCAN+rVV10", "starting_structure": "a measured one from the Crystallography Open Database"}, "ground_state": {"method": "r²SCAN+rVV10", "program": "our DFT code", "energy_above_hull_meV_per_atom": 0, "magnetic_order": "none"}, "notes_on_the_results": {"notes": ["Aligned by the mean electrostatic potential, HSE06's valence-band top lies 0.29 eV below r²SCAN+rVV10's, and its conduction-band bottom 0.22 eV above r²SCAN+rVV10's, whose gap is 2.45 eV with the supercell's settings. Unless it is said below, a deep level stays put while those edges move, so its depth changes by that edge's shift.", "The level (0/−1) isn't given: a further hole may well be held like the one before it, but this method can't show how deeply. At the level (−1/−2) the hole is localised on a single Se (one with 5 Ca neighbours). Its energy is taken from the orbital that it empties, in the distorted cell with that orbital filled, since r²SCAN would spread it out, and moves with the valence-band top from r²SCAN to HSE06.", "At a charge of −2, its 6 nearest Se (at first 2.95 Å away) move about 0.1 Å outwards. At a charge of +2, one Se atom nearby moves 2.5 Å, into the empty site, and then has 4 Se at 2.72 to 2.76 Å. At a charge of −1 the defect has the localised hole. 60% of its orbital is on one Se. The Se's 5 bonds to Ca, of 2.85 to 2.91 Å, lengthen by between 0.08 and 0.23 Å.", "At a charge of −1 the defect can capture an electron from the conduction-band bottom, which frees 2.13 eV. The atoms then move, by 2.1 amu^½ Å in mass-weighted distance, and give 0.45 eV to phonons, so the emission peaks at 1.68 eV. Of that relaxation, 0.20 eV is the correction for the cell's size, mostly for the ions' polarisation beyond it. The motion and its forces are only those within the cell. By the forces that set off that motion, the phonons' mean energy is 26 meV, and so the Huang–Rhys factor is 17. That makes the band 0.26 eV wide at half its height in the cold, and 0.37 eV at 300 K. The two states' parabolas cross 1.6 eV up, which is the classical barrier to capture without light. Any error in HSE06's gap passes into these energies. Stiff modes rule the phonons' mean energy, so the Huang–Rhys factor is a lower bound. In our tests in GaN, this method's emission peaks were 0.15 to 0.9 eV too low.", "These further numbers aren't settled. By r²SCAN+rVV10's own states, at +4, +3, +2, +1, 0 and −2, without the trapped one, (+2/−2) lies 0.40 eV above the valence-band top.", "Whether a charge more positive than 0 is stable isn't known, since that turns on an energy that this method can't give.", "These numbers aren't settled, and are only for information. The charges that came out stable are +2, −1 and −2. With the Fermi level at the valence-band top, the formation energy came out at 3.13 eV at a charge of +4, 2.62 eV at +3, 2.26 eV at +2, 3.11 eV at +1 and 2.95 eV or less at 0. A bound isn't a run's energy, but that of the next charge with a weakly bound carrier added. Counted from the valence-band top, the runs put the level (+2/−1) at 0.25 eV.", "With the Fermi level less than 1.03 eV below the conduction-band bottom its energy is below zero, so it would form until it had pushed the Fermi level back.", "At a charge of +2 it has in effect become Se on Ca's site beside a vacancy of Se. No barrier to that change was calculated, so a plain vacancy may persist, with other levels. Only the nearest neighbours are listed, so longer bonds may be left out. HSE06 often makes so wide a gap too narrow, by a few tenths of an eV or, in the widest, by over 2 eV, so levels may lie further from one edge or both than is given, and one just inside the true gap may be missed. The edges' error also passes into the formation energies of charged states, and of those with a shallow or localised carrier."]}, "run_times": {"this_property": ["Our DFT code, r²SCAN single point, 2 runs (2 atoms): 4 s (6×6×6 k-mesh) and 4 s (9×9×9 k-mesh) on 4 vCPUs (AMD EPYC).", "Our DFT code, r²SCAN single point with band energies, 2 runs (2 atoms, 6×6×6 k-mesh): 4 s (bands at 46 k-points) and 4 s (bands at 6 k-points) on 4 vCPUs (AMD EPYC).", "Our DFT code, HSE06 single point (2 atoms, 6×6×6 k-mesh): 4 s on 16 vCPUs (AMD EPYC).", "Our DFT code, r²SCAN single point with band energies (2 atoms, 7×7×7 k-mesh, bands at 4 k-points): 4 s on 4 vCPUs (AMD EPYC).", "Our DFT code, r²SCAN DFPT Γ-point phonons, permittivity and Born charges with their ground state (2 atoms, 6×6×6 k-mesh, further k-points of its own for the field's response): 11 s on 4 vCPUs (AMD EPYC).", "pydefect, finite-size charge corrections, 33 runs: 2 to 3 s each on 4 vCPUs (AMD EPYC), summing to 73 s.", "Its runs, timed or not, include those on the perfect crystal, and any on an element, but not those behind its hull of competing phases."]}}